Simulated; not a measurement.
{"formula": "TiMn3Rh4", "space_group": "P4/mmm", "property": "altermagnetism and spin splitting", "method": {"name": "r²SCAN", "program": "dft", "known_error": "Its classing of a given order agreed with a second analysis for all 137 antiferromagnets in our tests, so it is as sure as the calculated order and structure."}, "notes": ["These values belong to the calculated collinear order, which may well not be the real one, and another order would have others.", "The remaining notes are on the crystal's structure and ground state.", "r²SCAN can give a metal moments that are too large, or that the real one lacks, and can choose the wrong order.", "r²SCAN's large moments on Mn made several metals' volumes over 5% too large in our tests."], "structure": {"cell": {"a": 3.075, "c": 12.02}, "sites": [["Ti", "1a", 0, 0, 0], ["Mn", "1b", 0, 0, 0.5], ["Mn", "2g", 0, 0, 0.2548], ["Rh", "2h", 0.5, 0.5, 0.1207], ["Rh", "2h", 0.5, 0.5, 0.3756]], "relaxed_in": "r²SCAN", "starting_structure": "a calculated one from the Alexandria database"}, "values": {"is_altermagnet": false, "largest_spin_moment_within_a_sphere_μB": 3.93}, "ground_state": {"method": "r²SCAN", "program": "dft", "energy_above_hull_meV_per_atom": 27, "magnetic_order": "antiferromagnetic"}, "notes_on_the_results": {"notes": ["In the calculated order, spins are parallel out to 5.90 Å, and opposed in all of the Mn2–Mn2 pairs at 6.12 Å and in none of the Mn1–Mn1 pairs at 6.15 Å. An element's sites are numbered as they come in the structure. The real crystal's pattern can be another.", "It isn't an altermagnet, since a translation takes one spin's atoms to the other's, which makes the two spins' bands the same at every k-point. None of the orders that were searched is one."]}}